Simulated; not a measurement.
{"formula": "Zn2GeSiN4", "space_group": "P2_1", "property": "electronic permittivity and Born charges", "method": {"name": "HSE06 perturbation theory, with the ions held, on the structure from r²SCAN", "program": "dft", "known_error": "In our tests of HSE06 on 19 crystals without moments, the electronic permittivity was typically 2% from the measured one, and at worst 35% too low."}, "notes": ["Those differ slightly, which adds to the error of any difference between the runs, and can by itself fail a check.", "The indices and the reflectance, at normal incidence, hold well below the gap and above the vibrations, and the polarisability is by Clausius and Mossotti's relation. A single permittivity is a mean over directions, and the single index and the reflectance follow from the mean electronic permittivity. The principal indices are listed lowest first, and the birefringence is their spread.", "Tensors have x along a and y in the plane of a and b, and a Born tensor is that of the atom at its site's listed position, with a row for each direction of the field. An element's sites are numbered in the structure's order.", "The structure's stability wasn't tested in HSE06.", "The remaining notes are on the crystal's structure and ground state.", "The gap in r²SCAN is typically 20 to 30% too narrow, by our tests."], "caution": "Some of these results are doubtful; see the notes after them.", "values": {"electronic_permittivity": 4.86, "refractive_index": 2.2, "principal_refractive_indices": [2.193, 2.203, 2.218], "birefringence": 0.025, "reflectance_below_the_gap": 0.141, "electronic_polarisability_Å3_per_formula_unit": 11.6, "electronic_permittivity_tensor": [[4.82, 0, -0.02], [0, 4.92, 0], [-0.02, 0, 4.84]], "born_charges_e": [{"site": "Zn1", "mean": 2.01, "tensor": [[1.91, 0.02, -0.09], [-0.1, 2.08, -0.02], [0.01, 0, 2.03]]}, {"site": "Zn2", "mean": 1.99, "tensor": [[1.9, 0.06, 0.02], [-0.01, 2.07, 0.03], [0.04, -0.06, 2.01]]}, {"site": "Ge", "mean": 3.21, "tensor": [[3.21, 0.01, 0.02], [-0.1, 3.32, -0.11], [0.01, 0.09, 3.1]]}, {"site": "Si", "mean": 3.22, "tensor": [[3.3, 0.03, 0.18], [0, 3.23, 0.02], [-0.14, 0.06, 3.14]]}, {"site": "N1", "mean": -2.66, "tensor": [[-2.3, 0.1, 0.12], [0.11, -3.05, -0.33], [0.28, -0.31, -2.63]]}, {"site": "N2", "mean": -2.6, "tensor": [[-2.78, -0.02, -0.35], [-0.05, -2.39, 0.12], [-0.35, 0.17, -2.63]]}, {"site": "N3", "mean": -2.63, "tensor": [[-3.02, 0.13, 0.16], [0.08, -2.38, 0.08], [0.29, 0.1, -2.5]]}, {"site": "N4", "mean": -2.55, "tensor": [[-2.23, -0.09, -0.06], [-0.09, -2.89, -0.26], [-0.14, -0.26, -2.53]]}]}, "structure": {"cell": {"a": 5.343, "b": 5.098, "c": 6.342, "beta": 90.25}, "sites": [["Zn", "2a", 0.0787, 0, 0.3721], ["Zn", "2a", 0.4106, 0.5009, 0.8788], ["Ge", "2a", 0.4245, 0.503, 0.3704], ["Si", "2a", 0.0742, -0.0011, 0.8786], ["N", "2a", 0.0573, 0.3423, 0.9035], ["N", "2a", 0.091, 0.4007, 0.3482], ["N", "2a", 0.3864, 0.8991, 0.8603], ["N", "2a", 0.4361, 0.8653, 0.3879]], "relaxed_in": "r²SCAN", "starting_structure": "a calculated one from the Materials Project"}, "ground_state": {"method": "r²SCAN", "program": "dft", "energy_above_hull_meV_per_atom": 6, "magnetic_order": "none"}, "notes_on_the_results": {"notes": ["The field's k-mesh was a little too coarse. So HSE06's response is corrected by two thirds of the change that r²SCAN shows from that mesh to a converged one, since HSE06's electronic permittivity changed by about that share in our tests. Uncorrected, the mean electronic permittivity is 4.83."]}, "run_times": {"this_property": ["HSE06 single point (16 atoms, 3×3×3 k-mesh): 15 s on 16 vCPUs (AMD EPYC).", "HSE06 DFPT permittivity and Born charges with their ground state (16 atoms, 3×3×3 k-mesh): 7.3 min on 16 vCPUs (AMD EPYC).", "r²SCAN DFPT permittivity and Born charges with their ground state (16 atoms, 3×3×3 k-mesh): 27 s on 16 vCPUs (AMD EPYC).", "r²SCAN DFPT permittivity and Born charges with their ground state (16 atoms, 54 k-points, further k-points of its own for the field's response): 38 s on 4 vCPUs (Intel Xeon 6975P-C).", "Together these used 2.2 vCPU-hours."]}}